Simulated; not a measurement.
{"material": "amorphous SiO₂/largely crystalline HfO₂ with an oxide layer of 75% Te and 25% Ga", "family": "dipole layers between amorphous silica and largely crystalline hafnia", "design": {"dopant": "Ga", "codopant": "Te", "share": 75}, "added_cations_1e14_per_cm2": {"Ga": 1.81, "Te": 5.44}, "method": "Learned potentials made this structure. NEP89 quenched the two films, and PET-MAD relaxed them, and then, with every mass set to 25 u, melted the middle of the stack at 5000 K, held it at 3200 K for 4.5 ps, cooled it to 1400 K in 9 ps and then to 100 K, and relaxed it. r²SCAN at 500 eV (PAW, Γ point, dipole correction) then relaxed it for up to 12 steps, towards 0.12 eV/Å. Atoms tagged 0 stayed where the potentials put them, and those tagged 2 moved as one body. The undoped stacks' and crystalline oxides' values were calculated beforehand in the DFT code, with the same PAW files. A threshold shift is the vacuum step of a blank, which is the same stack with a layer of HfO₂, less this stack's.", "check_against_measurements": "This method missed its check: for six elements, differences between mean shifts were 0.32 V off, where 0.25 was allowed and predicting no change gives 0.44. That supports a large change's direction, and not its size. The other quantities are unchecked. No measured shift was compared for Ga. No measured shift was compared for Te.", "limits": "There is no silicon channel, gate metal or fixed charge, and the layer was put at the interface by hand. The potentials have no explicit long-range electrostatics. PET-MAD's energies favour large dipoles more than r²SCAN's do, so it probably exaggerates differences between layers. The slab's free faces can set its gap. The melt's height is fixed by an assumed volume for each oxide, which the added thickness mostly repeats.", "note": "This is one small glass. Its step scatters from glass to glass by 0.6 to 1.2 V, depending on the layer, so only the mean of many is a prediction. A state's shares are as the DFT code divides it among the atoms, and another division would give other shares.", "zero_of_the_shifts": "The blank only adds HfO₂ to HfO₂, which should shift nothing, yet its vacuum step lies 0.26 ± 0.05 V from that of the stack with no layer, for an unknown cause. So the zero of these shifts is unsure by about that much, and those from the blank were mostly more negative than the measured ones.", "threshold_shift_of_all_cells_V": {"mean": -0.64, "standard_error": 0.068, "cells": 127, "mean_from_the_stack_with_no_layer": -0.374}, "r2SCAN": {"vacuum_step_hafnia_less_silica_eV": -0.56, "slab_gap_eV": 3.629, "highest_filled_state_shares": {"O": 0.93, "Si": 0.0, "Hf": 0.06, "Te": 0.01, "Ga": 0.0}, "lowest_empty_state_shares": {"O": 0.46, "Si": 0.03, "Hf": 0.03, "Te": 0.48, "Ga": 0.0}, "threshold_shift_V": -0.356, "largest_force_left_eV_per_angstrom": 0.079, "dopants": {"Ga": {"effective_coordination_number": 4.18, "oxygen_bond_angstrom": 1.855, "share_of_its_oxygens_on_Si": 0.56, "share_of_its_oxygens_on_Hf": 0.22}, "Te": {"effective_coordination_number": 3.16, "oxygen_bond_angstrom": 1.908, "share_of_its_oxygens_on_Si": 0.21, "share_of_its_oxygens_on_Hf": 0.63}}, "Si_O_Si_bridges": 42, "oxygens_on_one_Si": 12, "O_O_bonds": 0}, "structure_from_the_learned_potentials": {"cell_angstrom": [10.5, 10.5, 30.0], "elements": "O O O O O O O O O O Si O O Si O Si O Si Si Si O O Si O Si Si O O O O O O O O O Si Si Si Si O O O O Si Si Si Si O O O O O O Si O Si Si Si O Si Si O O O Si O O O O O O O O O Hf O O Hf O O O O Hf Hf O Hf Hf O O O O O O O Hf Hf Hf O O O Hf O O O O Hf O O O O O Hf Hf O O O O Hf O O O Hf Hf O O Hf Hf O O O Hf O Hf O O Hf Hf O Hf O Hf O O O Te O Te Ga Ga O Te O Te O O O O O O O O O O O Te Te O", "tags": "11111101011001100110110011000111111010000000110010101101010001010100000021221212222211112112111112211221111222121222221121212211222221111121221111111111111111111111111", "positions_angstrom": [[10.056, 4.855, 11.017], [4.328, 4.531, 12.731], [9.122, 9.724, 10.781], [0.97, 0.466, 10.313], [0.65, 4.534, 13.453], [3.59, 1.636, 17.575], [4.453, 9.65, 6.88], [3.935, 3.02, 15.291], [8.537, 1.467, 6.431], [8.764, 7.071, 10.807], [4.174, 6.06, 12.402], [7.376, 3.233, 5.118], [0.946, 4.693, 7.12], [4.349, 0.7, 11.732], [5.648, 0.418, 10.787], [6.876, 3.673, 9.042], [5.668, 2.308, 6.643], [7.738, 9.242, 14.056], [1.668, 1.965, 10.385], [7.638, 4.477, 6.159], [7.554, 4.722, 10.093], [7.007, 2.113, 9.472], [7.037, 1.801, 5.903], [3.736, 7.984, 8.939], [8.228, 3.694, 14.151], [10.182, 10.22, 9.65], [4.227, 7.091, 6.532], [0.634, 2.072, 6.711], [2.06, 8.692, 7.013], [0.466, 8.298, 11.902], [5.151, 0.024, 16.207], [8.661, 5.29, 14.46], [4.1, 9.582, 12.122], [0.906, 2.722, 11.586], [1.784, 8.812, 14.352], [10.15, 5.696, 7.144], [2.937, 7.646, 14.628], [1.544, 3.213, 7.449], [5.978, 0.838, 9.29], [6.539, 0.26, 5.526], [0.088, 8.867, 8.846], [5.784, 6.479, 8.509], [7.687, 3.846, 7.657], [4.573, 2.698, 7.769], [5.46, 8.598, 12.146], [4.897, 7.166, 9.717], [0.469, 8.68, 7.264], [9.09, 5.178, 6.018], [5.804, 8.219, 10.577], [5.279, 3.87, 8.684], [6.504, 9.442, 13.026], [10.352, 9.984, 6.488], [3.126, 1.476, 10.946], [9.335, 8.334, 11.637], [9.738, 0.863, 8.618], [10.4, 3.818, 12.202], [5.798, 6.813, 6.901], [8.942, 5.6, 10.129], [4.536, 1.378, 8.725], [9.944, 0.983, 7.018], [3.575, 8.362, 7.35], [8.756, 8.331, 13.143], [6.461, 5.6, 6.072], [8.997, 3.223, 12.77], [6.073, 9.755, 6.743], [4.1, 6.205, 10.758], [9.519, 5.755, 8.637], [6.605, 8.215, 6.591], [3.15, 3.108, 7.108], [6.627, 10.364, 8.159], [1.504, 2.949, 9.037], [10.481, 7.232, 6.746], [4.626, 1.301, 23.064], [2.802, 5.908, 18.332], [1.124, 8.022, 24.454], [1.121, 9.276, 22.871], [9.859, 2.624, 17.844], [6.372, 5.437, 23.354], [0.198, 5.163, 18.731], [1.126, 6.55, 23.066], [6.372, 4.063, 24.824], [8.12, 9.278, 22.871], [9.873, 5.439, 23.354], [4.625, 2.77, 24.456], [3.035, 8.151, 20.714], [1.023, 4.363, 20.625], [9.921, 1.134, 15.342], [9.722, 0.075, 16.972], [8.123, 6.553, 23.064], [5.225, 4.977, 18.82], [10.284, 2.7, 20.584], [1.126, 4.024, 22.874], [8.25, 6.981, 18.316], [6.31, 10.402, 21.301], [1.092, 6.745, 17.611], [1.331, 9.216, 20.601], [3.119, 1.418, 19.614], [2.875, 1.623, 24.882], [2.873, 4.064, 24.832], [1.319, 0.343, 19.279], [7.936, 6.436, 20.205], [9.868, 1.624, 24.881], [2.875, 6.874, 24.882], [6.464, 5.082, 21.224], [6.663, 3.591, 14.111], [9.889, 0.986, 19.086], [10.121, 7.559, 16.359], [6.373, 9.314, 24.829], [8.124, 1.306, 23.055], [4.623, 6.552, 23.062], [2.949, 0.137, 21.225], [9.871, 0.188, 23.355], [4.615, 4.319, 20.638], [6.372, 6.872, 24.881], [9.873, 6.874, 24.88], [4.629, 9.277, 22.869], [4.62, 4.025, 22.873], [2.873, 0.188, 23.354], [7.34, 8.409, 15.438], [9.646, 5.154, 21.245], [1.122, 1.301, 23.071], [4.794, 9.028, 20.787], [4.625, 8.022, 24.454], [9.142, 7.786, 20.874], [2.874, 9.315, 24.823], [8.123, 2.772, 24.45], [8.419, 3.241, 20.905], [4.765, 2.436, 20.264], [8.123, 4.03, 22.868], [6.378, 1.621, 24.879], [8.122, 8.022, 24.455], [9.872, 4.066, 24.825], [6.376, 0.185, 23.353], [8.092, 1.503, 19.985], [0.397, 5.037, 16.195], [8.692, 8.644, 17.277], [8.105, 9.507, 20.801], [2.25, 3.158, 19.693], [1.123, 2.774, 24.458], [9.975, 10.418, 21.208], [2.874, 5.436, 23.358], [9.868, 9.315, 24.826], [8.963, 9.659, 19.004], [2.843, 5.172, 21.249], [5.815, 0.604, 17.882], [4.343, 8.328, 14.885], [9.257, 4.377, 17.627], [5.587, 8.635, 16.179], [4.952, 3.191, 13.736], [0.904, 8.094, 18.986], [1.466, 9.758, 12.734], [8.133, 4.366, 19.28], [4.348, 5.68, 17.31], [0.257, 0.369, 13.571], [8.877, 2.828, 15.352], [4.576, 10.257, 19.084], [6.497, 7.926, 20.506], [2.362, 6.875, 15.917], [6.756, 9.449, 17.738], [4.67, 1.527, 13.041], [2.921, 6.718, 13.265], [8.35, 0.115, 14.55], [1.298, 1.885, 15.804], [5.078, 7.41, 17.48], [10.458, 5.978, 14.608], [3.11, 1.379, 15.722], [5.37, 7.108, 12.79]]}, "structure_after_r2SCAN": {"cell_angstrom": [10.5, 10.5, 30.0], "elements": "O O O O O O O O O O Si O O Si O Si O Si Si Si O O Si O Si Si O O O O O O O O O Si Si Si Si O O O O Si Si Si Si O O O O O O Si O Si Si Si O Si Si O O O Si O O O O O O O O O Hf O O Hf O O O O Hf Hf O Hf Hf O O O O O O O Hf Hf Hf O O O Hf O O O O Hf O O O O O Hf Hf O O O O Hf O O O Hf Hf O O Hf Hf O O O Hf O Hf O O Hf Hf O Hf O Hf O O O Te O Te Ga Ga O Te O Te O O O O O O O O O O O Te Te O", "tags": "11111101011001100110110011000111111010000000110010101101010001010100000021221212222211112112111112211221111222121222221121212211222221111121221111111111111111111111111", "positions_angstrom": [[10.049, 4.779, 10.983], [4.266, 4.395, 12.691], [9.108, 9.713, 10.773], [1.006, 0.396, 10.266], [0.566, 4.324, 13.421], [3.495, 1.232, 17.506], [4.453, 9.65, 6.88], [3.84, 2.791, 15.29], [8.537, 1.467, 6.431], [8.783, 7.04, 10.82], [4.1, 5.92, 12.332], [7.376, 3.233, 5.118], [0.946, 4.693, 7.12], [4.308, 0.593, 11.693], [5.63, 0.356, 10.766], [6.876, 3.673, 9.042], [5.668, 2.308, 6.643], [7.638, 9.127, 14.085], [1.663, 1.908, 10.354], [7.638, 4.477, 6.159], [7.543, 4.729, 10.085], [6.999, 2.113, 9.481], [7.037, 1.801, 5.903], [3.736, 7.984, 8.939], [8.14, 3.525, 14.042], [10.175, 10.208, 9.648], [4.227, 7.091, 6.532], [0.634, 2.072, 6.711], [2.06, 8.692, 7.013], [0.445, 8.296, 11.899], [5.152, -0.364, 16.233], [8.556, 5.114, 14.382], [4.033, 9.473, 12.056], [0.829, 2.588, 11.544], [1.718, 8.62, 14.353], [10.15, 5.696, 7.144], [2.818, 7.388, 14.568], [1.544, 3.213, 7.449], [5.978, 0.838, 9.29], [6.539, 0.26, 5.526], [0.088, 8.867, 8.846], [5.784, 6.479, 8.509], [7.687, 3.846, 7.657], [4.573, 2.698, 7.769], [5.377, 8.475, 12.158], [4.87, 7.119, 9.708], [0.469, 8.68, 7.264], [9.09, 5.178, 6.018], [5.785, 8.13, 10.602], [5.279, 3.87, 8.684], [6.375, 9.311, 13.088], [10.352, 9.984, 6.488], [3.124, 1.437, 10.915], [9.314, 8.325, 11.639], [9.738, 0.863, 8.618], [10.319, 3.688, 12.143], [5.798, 6.813, 6.901], [8.949, 5.578, 10.13], [4.536, 1.378, 8.725], [9.944, 0.983, 7.018], [3.575, 8.362, 7.35], [8.695, 8.319, 13.123], [6.461, 5.6, 6.072], [8.872, 3.118, 12.625], [6.073, 9.755, 6.743], [4.07, 6.099, 10.689], [9.519, 5.755, 8.637], [6.605, 8.215, 6.591], [3.15, 3.108, 7.108], [6.627, 10.364, 8.159], [1.504, 2.949, 9.037], [10.481, 7.232, 6.746], [4.491, 0.655, 22.955], [2.791, 5.396, 18.134], [0.989, 7.376, 24.345], [0.986, 8.63, 22.762], [9.681, 2.081, 17.586], [6.237, 4.791, 23.244], [0.122, 4.584, 18.606], [0.991, 5.904, 22.957], [6.237, 3.417, 24.715], [7.985, 8.632, 22.762], [9.738, 4.793, 23.245], [4.49, 2.124, 24.346], [2.903, 7.573, 20.606], [0.873, 3.76, 20.529], [9.805, 0.92, 15.47], [9.587, -0.378, 16.943], [7.988, 5.907, 22.954], [5.166, 4.491, 18.749], [10.114, 2.11, 20.408], [0.992, 3.378, 22.765], [8.107, 6.451, 18.178], [6.193, 9.782, 21.172], [1.053, 6.203, 17.511], [1.203, 8.639, 20.507], [2.959, 0.832, 19.498], [2.74, 0.977, 24.772], [2.738, 3.418, 24.723], [1.185, -0.238, 19.174], [7.75, 5.827, 20.038], [9.734, 0.978, 24.772], [2.74, 6.228, 24.772], [6.369, 4.39, 21.101], [6.57, 3.412, 14.076], [9.759, 0.443, 18.981], [10.046, 7.134, 16.305], [6.238, 8.668, 24.72], [7.989, 0.66, 22.946], [4.488, 5.906, 22.953], [2.818, -0.457, 21.115], [9.736, -0.458, 23.245], [4.476, 3.717, 20.538], [6.237, 6.226, 24.772], [9.738, 6.228, 24.771], [4.494, 8.631, 22.76], [4.486, 3.379, 22.764], [2.738, -0.458, 23.245], [7.274, 8.168, 15.399], [9.493, 4.519, 21.123], [0.987, 0.655, 22.962], [4.653, 8.444, 20.667], [4.49, 7.376, 24.344], [8.971, 7.124, 20.757], [2.739, 8.669, 24.714], [7.988, 2.126, 24.341], [8.239, 2.677, 20.769], [4.625, 1.854, 20.145], [7.988, 3.384, 22.759], [6.243, 0.975, 24.769], [7.988, 7.376, 24.346], [9.737, 3.42, 24.716], [6.241, -0.461, 23.244], [7.926, 0.957, 19.789], [0.277, 4.682, 16.074], [8.605, 8.172, 17.232], [7.988, 8.851, 20.699], [2.09, 2.56, 19.592], [0.988, 2.128, 24.349], [9.822, 9.82, 21.134], [2.739, 4.79, 23.249], [9.733, 8.669, 24.717], [8.992, 9.049, 18.972], [2.705, 4.564, 21.134], [5.762, 0.155, 17.938], [4.235, 8.004, 14.9], [9.158, 3.896, 17.48], [5.509, 8.263, 16.164], [4.849, 3.041, 13.724], [0.809, 7.489, 18.917], [1.398, 9.688, 12.836], [8.027, 3.793, 19.107], [4.391, 5.211, 17.21], [0.098, 0.158, 13.677], [8.841, 2.654, 15.209], [4.433, 9.736, 18.976], [6.318, 7.284, 20.391], [2.198, 6.52, 15.766], [6.701, 9.016, 17.838], [4.593, 1.374, 13.038], [2.816, 6.571, 13.14], [8.181, 0.005, 14.635], [1.262, 1.537, 15.828], [5.054, 6.953, 17.412], [10.361, 5.763, 14.567], [3.072, 1.107, 15.664], [5.282, 6.969, 12.76]]}, "run_times": ["melt and quench of 2 cells with the learned potential PET-MAD, 64 runs (167 atoms): 2,304 to 5,700 s each on 4 vCPUs (AMD EPYC, Intel Xeon).", "r²SCAN relaxation, 128 runs (167 atoms): 124 to 1,288 s each on 16 vCPUs (AMD EPYC, Intel Xeon).", "HSE06 single point, 3 runs (167 atoms): 437 to 602 s each on 16 vCPUs (AMD EPYC)."]}